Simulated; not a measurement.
{"material": "amorphous SiO₂/largely crystalline HfO₂ with an oxide layer of 75% Li and 25% Pr", "family": "dipole layers between amorphous silica and largely crystalline hafnia", "design": {"dopant": "Pr", "codopant": "Li", "share": 75}, "added_cations_1e14_per_cm2": {"Li": 5.44, "Pr": 1.81}, "method": "Learned potentials made this structure. NEP89 quenched the two films, and PET-MAD relaxed them, and then, with every mass set to 25 u, melted the middle of the stack at 5000 K, held it at 3200 K for 4.5 ps, cooled it to 1400 K in 9 ps and then to 100 K, and relaxed it. r²SCAN in our DFT code at 500 eV (PAW, Γ point, dipole correction) then relaxed it for up to 12 steps, towards 0.12 eV/Å. Atoms tagged 0 stayed where the potentials put them, and those tagged 2 moved as one body. The undoped stacks' and crystalline oxides' values were calculated beforehand in our DFT code, with the same PAW files. A threshold shift is the vacuum step of a blank, which is the same stack with a layer of HfO₂, less this stack's. The learned potential is poor for open 4f shells, so it melted La in place of Pr, and only the DFT relaxation tells the two apart. There Pr is trivalent, with its 4f electrons held in the core, so their levels are left out of the gap.", "check_against_measurements": "This method missed its check: for six elements, differences between mean shifts were 0.32 V off, where 0.25 was allowed and predicting no change gives 0.44. That supports a large change's direction, and not its size. The other quantities are unchecked. No measured shift was compared for Li. No measured shift was compared for Pr.", "limits": "There is no silicon channel, gate metal or fixed charge, and the layer was put at the interface by hand. The potentials have no explicit long-range electrostatics. PET-MAD's energies favour large dipoles more than r²SCAN's do, so it probably exaggerates differences between layers. The slab's free faces can set its gap. The melt's height is fixed by an assumed volume for each oxide, which the added thickness mostly repeats.", "note": "This is one small glass. Its step scatters from glass to glass by 0.6 to 1.2 V, depending on the layer, so only the mean of many is a prediction. A state's shares are as our DFT code divides it among the atoms, and another division would give other shares.", "caution": "Some of these results are doubtful; see the notes after them.", "zero_of_the_shifts": "The blank only adds HfO₂ to HfO₂, which should shift nothing, yet its vacuum step lies 0.26 ± 0.05 V from that of the stack with no layer, for an unknown cause. So the zero of these shifts is unsure by about that much, and those from the blank were mostly more negative than the measured ones.", "threshold_shift_of_all_cells_V": {"mean": -0.906, "standard_error": 0.068, "cells": 128, "mean_from_the_stack_with_no_layer": -0.641}, "r2SCAN": {"vacuum_step_hafnia_less_silica_eV": -0.654, "slab_gap_eV": 4.427, "highest_filled_state_shares": {"O": 0.96, "Si": 0.0, "Hf": 0.04, "Li": 0.0, "Pr": 0.0}, "lowest_empty_state_shares": {"O": 0.39, "Si": 0.0, "Hf": 0.61, "Li": 0.0, "Pr": 0.0}, "threshold_shift_V": -1.203, "largest_force_left_eV_per_angstrom": 0.36, "dopants": {"Li": {"effective_coordination_number": 3.39, "oxygen_bond_angstrom": 2.022, "share_of_its_oxygens_on_Si": 0.85, "share_of_its_oxygens_on_Hf": 0.4}, "Pr": {"effective_coordination_number": 5.29, "oxygen_bond_angstrom": 2.382, "share_of_its_oxygens_on_Si": 0.82, "share_of_its_oxygens_on_Hf": 0.18}}, "Si_O_Si_bridges": 38, "oxygens_on_one_Si": 20, "O_O_bonds": 0}, "structure_from_the_learned_potentials": {"cell_angstrom": [10.5, 10.5, 28.0], "elements": "O O Si O Si O O O O O Si Si O O O O O O O Si O O Si O O O O O Si O O O O Si O Si O Si O O Si O O O Si O O O Si O Si Si Si Si Si O O O O O O O O O Si Si Si Si O Si O Si Hf O O O Hf Hf O O O O O O Hf Hf O O O O O O O O O O O O O O O Hf Hf O O Hf Hf O O Hf Hf O O O Hf O O Hf Hf Hf O Hf O O O O O Hf O O Hf Hf O Hf O O O O Hf Hf O O Hf Hf Li O O Pr O Li Pr O O Li O Li Li Li", "tags": "00010011011110000011101100110101000001010110010010111111110011111000000011221221212122212111122122222211211112222122112211212112221121111212111211111111111111", "positions_angstrom": [[3.497, 2.172, 6.281], [4.709, 10.22, 8.608], [0.591, 2.062, 8.643], [7.457, 2.587, 9.233], [2.102, 1.363, 6.291], [1.678, 7.81, 5.183], [0.864, 2.253, 10.216], [2.919, 3.524, 11.38], [9.574, 1.588, 8.299], [8.641, 0.654, 10.599], [6.9, 3.995, 9.737], [9.279, 5.262, 11.545], [5.508, 3.833, 10.529], [1.025, 2.388, 5.626], [9.637, 4.157, 6.374], [4.038, 8.484, 5.835], [7.383, 0.137, 8.25], [5.687, 0.768, 6.441], [4.995, 7.858, 10.794], [4.277, 4.506, 11.3], [10.169, 6.052, 10.313], [10.448, 8.305, 8.916], [4.584, 1.014, 9.571], [7.993, 4.659, 10.726], [1.365, 6.654, 7.564], [8.922, 6.267, 7.995], [8.08, 7.737, 10.062], [2.35, 7.775, 9.824], [2.509, 8.99, 5.941], [9.237, 9.283, 12.448], [2.26, 10.498, 5.416], [3.132, 1.108, 10.237], [4.19, 7.248, 8.212], [8.236, 1.189, 9.118], [9.948, 6.637, 5.648], [6.011, 10.142, 7.582], [7.526, 5.428, 5.954], [3.925, 7.218, 9.836], [5.747, 3.474, 6.356], [4.408, 0.133, 12.981], [4.978, 2.168, 6.896], [2.124, 9.238, 14.13], [10.222, 4.263, 12.364], [4.911, 2.234, 8.539], [9.001, 5.64, 6.503], [8.758, 6.415, 12.562], [5.216, 6.1, 6.316], [1.629, 1.094, 7.84], [2.202, 2.065, 11.129], [0.963, 3.523, 8.003], [7.201, 7.3, 16.171], [9.322, 7.149, 9.308], [5.706, 0.861, 12.386], [2.58, 5.069, 15.164], [2.248, 7.898, 15.021], [3.621, 5.661, 10.331], [4.76, 4.862, 12.784], [1.84, 1.481, 12.563], [6.573, 4.87, 8.409], [2.074, 9.091, 7.494], [7.044, 10.439, 12.584], [5.648, 0.955, 10.754], [9.22, 1.391, 13.197], [5.98, 2.302, 13.009], [8.67, 0.26, 12.211], [6.244, 4.941, 6.802], [4.938, 7.596, 6.844], [1.471, 7.997, 8.489], [6.199, 8.6, 7.116], [1.042, 6.544, 5.965], [1.518, 5.007, 5.681], [0.704, 3.779, 6.401], [9.705, 9.522, 18.619], [3.67, 7.748, 15.784], [6.274, 6.541, 21.002], [9.774, 4.018, 20.812], [4.695, 1.576, 16.892], [8.023, 5.426, 21.294], [8.019, 9.305, 22.747], [10.174, 10.499, 16.971], [6.274, 4.017, 20.81], [6.04, 6.272, 16.836], [2.773, 6.541, 21.003], [2.166, 6.423, 14.252], [4.523, 5.427, 21.294], [1.022, 0.178, 21.279], [8.026, 6.866, 22.814], [8.714, 2.977, 17.057], [9.772, 1.298, 20.994], [4.146, 1.916, 15.007], [1.136, 10.284, 19.077], [10.402, 4.795, 16.899], [5.768, 3.254, 16.613], [4.521, 9.306, 22.751], [4.523, 6.866, 22.817], [0.93, 5.249, 19.167], [6.27, 9.269, 20.798], [4.521, 4.052, 22.763], [9.773, 6.544, 20.992], [4.521, 1.61, 22.808], [9.773, 9.272, 20.796], [6.274, 8.016, 22.384], [4.13, 6.563, 17.457], [4.553, 0.148, 19.155], [2.773, 9.267, 20.797], [2.772, 0.653, 14.086], [5.474, 3.609, 14.39], [8.051, 4.915, 18.83], [3.109, 2.46, 17.743], [1.022, 5.426, 21.292], [9.773, 8.014, 22.379], [1.024, 4.052, 22.764], [1.022, 1.61, 22.81], [1.716, 3.924, 14.509], [2.773, 8.015, 22.385], [2.772, 1.293, 20.992], [6.087, 0.264, 16.988], [6.295, 9.584, 18.515], [9.773, 2.76, 22.392], [6.272, 2.759, 22.39], [2.403, 5.31, 16.833], [1.318, 1.133, 17.312], [8.022, 4.052, 22.766], [2.314, 7.5, 18.207], [2.771, 4.017, 20.809], [4.162, 5.208, 18.97], [4.777, 8.163, 18.475], [4.521, 0.177, 21.278], [1.018, 6.865, 22.814], [6.272, 1.294, 20.996], [9.762, 3.879, 18.567], [2.536, 4.04, 18.733], [8.022, 1.61, 22.812], [3.022, 9.297, 18.697], [0.827, 2.584, 18.652], [2.962, 10.459, 16.995], [9.82, 7.634, 18.417], [1.021, 9.305, 22.75], [0.582, 6.578, 17.425], [8.023, 0.18, 21.279], [8.425, 6.237, 16.135], [4.198, 5.029, 15.24], [7.4, 4.478, 16.899], [2.773, 2.759, 22.388], [4.946, 6.775, 14.612], [6.741, 7.521, 14.618], [7.442, 8.494, 17.226], [7.002, 8.029, 12.038], [7.325, 4.233, 14.747], [1.541, 4.447, 12.717], [9.939, 2.993, 14.566], [1.22, 1.353, 15.317], [0.87, 7.903, 15.892], [1.316, 5.181, 9.32], [8.024, 10.431, 19.18], [0.089, 9.687, 15.304], [8.061, 5.956, 14.258], [10.138, 7.781, 12.448]]}, "structure_after_r2SCAN": {"cell_angstrom": [10.5, 10.5, 28.0], "elements": "O O Si O Si O O O O O Si Si O O O O O O O Si O O Si O O O O O Si O O O O Si O Si O Si O O Si O O O Si O O O Si O Si Si Si Si Si O O O O O O O O O Si Si Si Si O Si O Si Hf O O O Hf Hf O O O O O O Hf Hf O O O O O O O O O O O O O O O Hf Hf O O Hf Hf O O Hf Hf O O O Hf O O Hf Hf Hf O Hf O O O O O Hf O O Hf Hf O Hf O O O O Hf Hf O O Hf Hf Li O O Pr O Li Pr O O Li O Li Li Li", "tags": "00010011011110000011101100110101000001010110010010111111110011111000000011221221212122212111122122222211211112222122112211212112221121111212111211111111111111", "positions_angstrom": [[3.497, 2.172, 6.281], [4.709, 10.22, 8.608], [0.591, 2.062, 8.643], [7.466, 2.59, 9.28], [2.102, 1.363, 6.291], [1.678, 7.81, 5.183], [0.796, 2.244, 10.211], [2.856, 3.493, 11.272], [9.574, 1.588, 8.299], [8.593, 0.607, 10.594], [6.859, 3.993, 9.736], [9.204, 5.344, 11.469], [5.459, 3.831, 10.508], [1.025, 2.388, 5.626], [9.637, 4.157, 6.374], [4.038, 8.484, 5.835], [7.383, 0.137, 8.25], [5.687, 0.768, 6.441], [4.94, 7.756, 10.842], [4.18, 4.483, 11.204], [10.113, 6.072, 10.27], [10.448, 8.305, 8.916], [4.537, 1.015, 9.554], [7.887, 4.73, 10.73], [1.365, 6.654, 7.564], [8.922, 6.267, 7.995], [8.034, 7.777, 9.979], [2.347, 7.795, 9.819], [2.509, 8.99, 5.941], [9.111, 9.293, 12.557], [2.26, 10.498, 5.416], [3.065, 1.093, 10.164], [4.19, 7.248, 8.212], [8.236, 1.189, 9.118], [9.948, 6.637, 5.648], [6.011, 10.142, 7.582], [7.526, 5.428, 5.954], [3.884, 7.191, 9.823], [5.747, 3.474, 6.356], [4.267, 0.103, 12.98], [4.978, 2.168, 6.896], [1.776, 9.235, 13.685], [10.142, 4.282, 12.197], [4.911, 2.234, 8.539], [9.001, 5.64, 6.503], [8.682, 6.416, 12.568], [5.216, 6.1, 6.316], [1.629, 1.094, 7.84], [2.146, 2.03, 11.089], [0.963, 3.523, 8.003], [7.002, 7.398, 15.922], [9.306, 7.184, 9.288], [5.561, 0.829, 12.389], [2.382, 5.131, 14.762], [1.914, 7.853, 14.473], [3.535, 5.619, 10.219], [4.583, 4.888, 12.701], [1.771, 1.421, 12.484], [6.573, 4.87, 8.409], [2.074, 9.091, 7.494], [6.907, 10.402, 12.542], [5.56, 0.963, 10.762], [9.061, 1.331, 13.208], [5.846, 2.283, 12.986], [8.526, 0.236, 12.192], [6.244, 4.941, 6.802], [4.938, 7.596, 6.844], [1.471, 7.997, 8.489], [6.199, 8.6, 7.116], [1.042, 6.544, 5.965], [1.518, 5.007, 5.681], [0.704, 3.779, 6.401], [9.14, 9.591, 18.026], [3.317, 7.809, 15.29], [5.776, 6.685, 20.482], [9.276, 4.162, 20.292], [4.297, 1.632, 16.766], [7.525, 5.569, 20.774], [7.521, 9.449, 22.228], [9.669, 10.685, 16.476], [5.776, 4.16, 20.29], [5.815, 6.444, 16.61], [2.275, 6.684, 20.484], [2.077, 6.379, 13.665], [4.025, 5.57, 20.774], [0.524, 0.322, 20.76], [7.528, 7.01, 22.294], [8.018, 2.902, 17.142], [9.274, 1.441, 20.474], [3.862, 2.007, 14.839], [0.65, 10.338, 18.554], [9.912, 4.523, 16.365], [5.348, 3.335, 16.514], [4.023, 9.45, 22.232], [4.025, 7.009, 22.297], [0.424, 5.349, 18.602], [5.772, 9.413, 20.279], [4.023, 4.196, 22.243], [9.275, 6.687, 20.472], [4.023, 1.754, 22.289], [9.275, 9.416, 20.277], [5.776, 8.159, 21.865], [3.746, 6.646, 16.962], [4.085, 0.342, 18.603], [2.275, 9.41, 20.278], [2.58, 0.568, 14.051], [5.179, 3.597, 14.283], [7.751, 5.198, 18.503], [2.566, 2.592, 17.204], [0.524, 5.57, 20.773], [9.275, 8.157, 21.859], [0.526, 4.196, 22.245], [0.524, 1.753, 22.291], [1.671, 3.912, 14.085], [2.275, 8.159, 21.865], [2.274, 1.436, 20.473], [5.552, 0.199, 16.424], [5.824, 9.668, 18.039], [9.275, 2.903, 21.872], [5.774, 2.902, 21.871], [1.908, 5.413, 16.333], [0.864, 1.215, 16.949], [7.524, 4.196, 22.247], [1.851, 7.593, 17.548], [2.273, 4.16, 20.289], [3.682, 5.319, 18.48], [4.306, 8.273, 18.02], [4.023, 0.32, 20.758], [0.52, 7.008, 22.294], [5.774, 1.437, 20.476], [9.314, 3.835, 18.251], [2.039, 4.17, 18.218], [7.524, 1.754, 22.293], [2.496, 9.303, 18.171], [0.421, 2.63, 18.364], [2.51, 10.526, 16.472], [9.613, 7.762, 17.935], [0.523, 9.448, 22.231], [-0.06, 6.504, 16.762], [7.524, 0.323, 20.759], [8.32, 6.438, 15.912], [3.974, 5.181, 15.121], [6.955, 4.525, 16.744], [2.275, 2.902, 21.868], [4.65, 6.79, 14.1], [6.535, 7.53, 14.359], [7.255, 8.65, 16.932], [6.976, 8.042, 11.963], [7.0, 4.315, 14.672], [1.458, 4.689, 12.396], [9.893, 3.18, 14.252], [0.863, 1.459, 14.963], [0.434, 7.59, 15.118], [1.287, 5.177, 9.257], [7.506, 10.592, 18.686], [-0.601, 10.536, 14.469], [7.782, 5.92, 14.115], [9.911, 7.78, 13.304]]}, "notes_on_the_results": {"known_limit": "Where our DFT code holds a lanthanide's 4f shell in the core, it uses pslibrary's PAW files with an added f projector. That projector was set by agreement with VASP, so a repeat in VASP isn't wholly independent. "}, "run_times": ["melt and quench of 2 cells with the learned potential PET-MAD, 64 runs (158 atoms): 2,025 to 6,160 s each on 4 vCPUs (AMD EPYC, Intel Xeon).", "r²SCAN relaxation in our DFT code, 128 runs (158 atoms): 114 to 981 s each on 16 vCPUs (AMD EPYC, Intel Xeon).", "HSE06 single point in our DFT code, 4 runs (158 atoms): 711 to 928 s each on 16 vCPUs (Intel Xeon)."]}